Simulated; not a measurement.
{"formula": "Cu3AsO4", "space_group": "I-42m", "property": "orbital make-up of the electronic states", "method": {"name": "r²SCAN, with Löwdin's projections of the states", "program": "our DFT code", "known_error": "In our tests on 61 crystals, our DFT code and VASP agreed within 0.05 eV on a centre and 1 point on a share nine times in ten, but another choice of orbitals often changes a share by 10 to 60% of itself, and typically moves a centre by 0.1 eV, or by 0.3 for an early metal's d and 0.7 for a metal's p."}, "notes": ["Our DFT code projects the states on free atoms' orbitals, made orthogonal by Löwdin's method, and our own script averages over energy, so counts and shares are approximate.", "A shell's centre is the mean energy of the middle 80% of its filled states, over all its element's atoms, and its marks are the means around their 10% and 90% points. Its count includes its share of the bonds, so a formally empty shell has one too.", "What a shell has below the lowest energy that is counted, as in the 2s bands of N, O and F, is left out, so its count can be short.", "Energies are from the Fermi level, and states are counted down to −12 eV, or −17 for As 4s. A shell may have gaps between its marks, so its centre is a mean and needn't be a level. Weight in a distant band can pull a mark far out, and the centre too.", "Densities of states are of both spins, and are converged to about 5%, except beside narrow peaks and in dips. Those at the Fermi level are averaged over about 0.1 eV, so beside a steep edge they take in its tail.", "The rest of the states lies in shells that aren't named, such as most elements' outer s, or in no orbital, as between the atoms. Most metals' empty p shells aren't projected on, so their neighbours' counts and shares take in part of that weight.", "The remaining notes are on the crystal's structure and ground state.", "r²SCAN binds monovalent Cu in oxides too weakly against divalent Cu and the metal, by about 0.1 eV for each Cu atom in our test against measurement. So it makes Cu₂O unstable against CuO and Cu, though the real one is stable.", "r²SCAN puts Cu's and Ag's filled d levels too high, so such a compound's gap is typically 0.8 to 1.5 eV too narrow, and can close."], "caution": "Some of these results are doubtful; see the notes after them.", "values": {"filled_shells": {"Cu 3d": {"electrons_per_atom": 9.8, "centre_eV": -0.96, "lower_mark_eV": -2.4, "upper_mark_eV": -0.3}, "As 4s": {"electrons_per_atom": 0.6, "centre_eV": -11.53, "lower_mark_eV": -11.8, "upper_mark_eV": -5.2}, "As 4p": {"electrons_per_atom": 1.3, "centre_eV": -7.96, "lower_mark_eV": -8.5, "upper_mark_eV": -3.3}, "O 2p": {"electrons_per_atom": 5.0, "centre_eV": -6.18, "lower_mark_eV": -8.8, "upper_mark_eV": -3.6}}, "states_at_the_fermi_level_per_eV_per_atom": 0.25, "mean_states_per_eV_per_atom_in_ranges_from_the_fermi_level": {"−1.5 to 0 eV": 2.36, "−0.3 to 0 eV": 1.4, "0 to 0.3 eV": 0.066, "0 to 1.5 eV": 0.071}, "shares_at_the_fermi_level_percent": {"Cu 3d": 79, "O 2p": 17, "the rest": 3}, "states_at_the_fermi_level_per_eV_per_atom_of_its_element": {"Cu 3d": 0.53, "As 4s": 0.005, "As 4p": 0.009, "O 2p": 0.085}}, "structure": {"cell": {"a": 4.576, "c": 9.147}, "sites": [["Cu", "2a", 0, 0, 0], ["Cu", "4d", 0, 0.5, 0.25], ["As", "2b", 0, 0, 0.5], ["O", "8i", 0.2169, 0.2169, 0.3911]], "relaxed_in": "r²SCAN", "starting_structure": "a calculated one from the Open Quantum Materials Database"}, "ground_state": {"method": "r²SCAN", "program": "our DFT code", "energy_above_hull_meV_per_atom": 157, "magnetic_order": "none"}, "notes_on_the_results": {"notes": ["Averaged over about 0.1 eV, the curve that gives the ranges' means has 0.569 at its own Fermi level, so the figures at the Fermi level depend much on how the states are smeared and sampled.", "Within 1.5 eV of the Fermi level the density of states, per eV and atom and averaged over about 0.1 eV, is highest (3.42) at −1.20 eV. It stays above half of that from −1.53 to −0.83 eV. Within 1.5 eV of the Fermi level it is lowest (0.047) at +0.25 eV."]}, "run_times": {"this_property": ["Our DFT code, r²SCAN single point with density of states (8 atoms, 9×9×9 k-mesh, 16×16×16 k-mesh for the density of states): 32 s on 16 vCPUs (Intel Xeon)."]}}